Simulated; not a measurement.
{"formula": "CePt2Sn2", "space_group": "P4/nmm", "property": "band gap", "method": {"name": "HSE06, without phonons or spin–orbit coupling", "program": "dft", "known_error": "In our tests HSE06 closed several narrow gaps, of up to 0.3 eV, and an optical one of 0.75 eV. A zero can also be false where the real crystal has a lower symmetry."}, "notes": ["The remaining notes are on the crystal's structure and ground state.", "A real form can lie above another if it is made at high pressure or temperature. DFT can also misrank two forms, as r²SCAN puts rutile above anatase, and hcp Co above bcc.", "r²SCAN leaves the 4f electron of trivalent Ce at the Fermi level, which can make an insulator a metal. A partly filled 4f shell has several states in r²SCAN, and a calculation can end in one that is up to 0.1 eV per atom above the lowest.", "r²SCAN can give a metal moments that are too large, or that the real one lacks, and can choose the wrong order."], "caution": "Some of these results are doubtful; see the notes after them.", "values": {"band_gap_eV": 0.0}, "measured": ["Measured on CePt2Sn2 (phase not stated): band gap 0 eV (a metal, no gap)."], "structure": {"origin_choice": 2, "cell": {"a": 4.605, "c": 10.615}, "sites": [["Ce", "2c", 0.25, 0.25, 0.2419], ["Pt", "2a", 0.75, 0.25, 0], ["Pt", "2c", 0.25, 0.25, 0.6275], ["Sn", "2b", 0.75, 0.25, 0.5], ["Sn", "2c", 0.25, 0.25, 0.8724]], "relaxed_in": "r²SCAN", "starting_structure": "a measured one from the Crystallography Open Database"}, "ground_state": {"method": "r²SCAN", "program": "dft", "energy_above_hull_meV_per_atom": 23, "band_gap_eV": 0.0, "band_gap_with_spin_orbit_eV": 0.0, "magnetic_order": "ferromagnetic", "kind_of_order_is_decided_in_this_method": false}, "notes_on_the_results": {"notes": ["Neither spin has a gap at the Fermi level in HSE06.", "HSE06's state is the lower of two that were found with the d or f orbitals filled differently, by 1 meV per atom.", "The remaining notes are on the crystal's structure and ground state.", "The crystal lies 23 meV per atom above another structure of this formula, one built by analogy in space group P2_1/m.", "The magnetic order is undecided, since the lowest states are too close to rank with confidence."]}, "run_times": {"this_property": ["HSE06 single point with band energies, with its SCF unconverged (10 atoms, 64 k-points, bands at 6 k-points, spin-polarised): 64 s on 16 vCPUs (AMD EPYC).", "HSE06 single point with band energies, 2 runs (10 atoms, 64 k-points, bands at 6 k-points, spin-polarised): 6.9 to 7.6 min each on 16 vCPUs (AMD EPYC).", "PBEsol+U single point, 2 runs (10 atoms, 16 k-points, spin-polarised): 21 s each on 4 vCPUs (AMD EPYC).", "PBEsol+U search for the lowest filling of the orbitals (10 atoms, 16 k-points, spin-polarised, light settings): 45 s on 4 vCPUs (AMD EPYC).", "Together these used 4.3 vCPU-hours."]}}